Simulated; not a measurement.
{"formula": "Ti2Ni3Pd3", "space_group": "Pmmm", "property": "plasma frequency and Fermi velocity", "method": {"name": "r²SCAN", "program": "The DFT code and BoltzTraP2 26.3.1", "known_error": "In our tests on 28 metals, its plasma frequencies missed the measured ones by 13% in the median and were mostly too high, most of all in the magnets Fe and FeSn, at 1.7 and 2.6 times the measured."}, "notes": ["BoltzTraP2 interpolated the bands from 5994 irreducible k-points. The sums over the Fermi surface are at 300 K, without spin–orbit coupling. The plasma frequency is Drude's, unscreened. All electrons are taken to have one mean free path λ, which isn't calculated. Correlations that make electrons heavier are left out."], "values": {"plasma_frequency_eV": 2.28, "rms_fermi_velocity_1e5_m_per_s": 3.21, "resistivity_times_mean_free_path_1e-16_ohm_m2": 36.5, "lowest_plasma_frequency_eV": 2.17, "highest_plasma_frequency_eV": 2.42, "resistivity_times_mean_free_path_along_best_axis_1e-16_ohm_m2": 35.7, "resistivity_times_mean_free_path_along_worst_axis_1e-16_ohm_m2": 37.0}, "structure": {"cell": {"a": 3.747, "b": 3.77, "c": 7.439}, "sites": [["Ti", "2q", 0, 0, 0.2432], ["Ni", "1b", 0.5, 0, 0], ["Ni", "2t", 0.5, 0.5, 0.2437], ["Pd", "1d", 0.5, 0, 0.5], ["Pd", "1e", 0, 0.5, 0], ["Pd", "1g", 0, 0.5, 0.5]], "relaxed_in": "r²SCAN", "starting_structure": "a calculated one from the Alexandria database"}, "ground_state": {"method": "r²SCAN", "program": "dft", "energy_above_hull_meV_per_atom": 61, "magnetic_order": "none"}, "notes_on_the_results": {"notes": ["The plasma frequency is 2.42 eV along c, 2.26 along b and 2.17 along a, with a root mean square of 2.28. On their own k-mesh, these sums have 0.25 states per eV and atom at the Fermi level.", "The resistivity times λ is 35.7 × 10⁻¹⁶ Ω m² along c, 36.9 along b and 37.0 along a, with a harmonic mean of 36.5."]}, "run_times": {"this_property": ["r²SCAN single point with band energies (8 atoms, 448 k-points, bands at 132 k-points): 20 s on 4 vCPUs (AMD EPYC).", "r²SCAN single point with band energies, 14 runs (8 atoms, 448 k-points): from 9 s (bands at 332 k-points) to 20 s (bands at 999 k-points) on 16 vCPUs (AMD EPYC), summing to 3.5 min.", "BoltzTraP2, band interpolation and Boltzmann transport, 4 runs (8 atoms): from 5 s (5 bands, 132 irreducible k-points) to 32 s (6 bands, 2,197 irreducible k-points) on 4 vCPUs (AMD EPYC), summing to 55 s.", "BoltzTraP2, band interpolation and Boltzmann transport (8 atoms, 7 bands, 5,994 irreducible k-points): 1.9 min on 32 vCPUs (AMD EPYC).", "Together these used 2.0 vCPU-hours."]}}